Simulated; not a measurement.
{"formula": "Rb3CoO2", "space_group": "Pnma", "property": "electronic permittivity and Born charges", "method": {"name": "HSE06 perturbation theory, with the ions held, on the structure from r²SCAN, in its magnetic order", "program": "dft", "known_error": "In our tests of HSE06 on 15 magnetic insulators, beside four in which it gave no value or didn't finish, the electronic permittivity was typically 6% from the measured one, and no crystal's mean error was much over 10%, except in two compounds of Eu, whose values were 20 and 51% too high."}, "notes": ["The indices and the reflectance, at normal incidence, hold well below the gap and above the vibrations, and the polarisability is by Clausius and Mossotti's relation. A single permittivity is a mean over directions, and the single index and the reflectance follow from the mean electronic permittivity. The principal indices are listed lowest first, and the birefringence is their spread.", "Tensors have x along a and y in the plane of a and b, and a Born tensor is that of the atom at its site's listed position, with a row for each direction of the field. An element's sites are numbered in the structure's order.", "The structure's stability wasn't tested in HSE06.", "The remaining notes are on the crystal's structure and ground state.", "r²SCAN can choose the wrong magnetic order, or give one to a crystal that really has none."], "caution": "Some of these results are doubtful; see the notes after them.", "values": {"electronic_permittivity": 3.31, "refractive_index": 1.82, "principal_refractive_indices": [1.785, 1.811, 1.863], "birefringence": 0.077, "reflectance_below_the_gap": 0.085, "electronic_polarisability_Å3_per_formula_unit": 15.2, "electronic_permittivity_tensor": [[3.28, 0, 0], [0, 3.47, 0], [0, 0, 3.19]], "born_charges_e": [{"site": "Rb1", "mean": 1.29, "tensor": [[1.38, 0, -0.01], [0, 1.15, 0], [-0.06, 0, 1.36]]}, {"site": "Rb2", "mean": 1.15, "tensor": [[1.12, 0.04, 0.13], [0.05, 1.26, -0.1], [0.06, -0.08, 1.07]]}, {"site": "Co", "mean": -0.5, "tensor": [[-0.15, 0, 1.88], [0, -1.84, 0], [1.87, 0, 0.48]]}, {"site": "O1", "mean": -1.59, "tensor": [[-1.92, 0, -0.96], [0, -0.95, 0], [-0.88, 0, -1.92]]}, {"site": "O2", "mean": -1.5, "tensor": [[-1.56, 0, -0.81], [0, -0.88, 0], [-1.03, 0, -2.06]]}]}, "structure": {"cell": {"a": 12.318, "b": 7.671, "c": 6.193}, "sites": [["Rb", "4c", 0.1022, 0.25, 0.2227], ["Rb", "8d", 0.1367, 0.0007, 0.6848], ["Co", "4c", 0.3808, 0.25, 0.6952], ["O", "4c", 0.2851, 0.25, 0.4862], ["O", "4c", 0.4703, 0.25, 0.9139]], "relaxed_in": "r²SCAN", "starting_structure": "a measured one from the Crystallography Open Database"}, "ground_state": {"method": "r²SCAN", "program": "dft", "energy_above_hull_meV_per_atom": 0, "magnetic_order": "antiferromagnetic"}, "notes_on_the_results": {"notes": ["Where the gap without exact exchange is narrow or closed, as it is here, HSE06's electronic permittivity can be far off.", "The remaining notes are on the crystal's structure and ground state.", "Without a U, the gap in r²SCAN of a compound with moments on an open d shell can be several times too narrow."]}, "run_times": {"this_property": ["HSE06 single point (24 atoms, 18 k-points, spin-polarised): 2.7 min on 16 vCPUs (AMD EPYC).", "HSE06 DFPT permittivity and Born charges with their ground state (24 atoms, 18 k-points, spin-polarised): 2.5 h on 32 vCPUs (AMD EPYC).", "Together these used 82 vCPU-hours."]}}